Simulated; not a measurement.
{"formula": "Ca2Pt4Ga3Bi", "space_group": "P-4m2", "property": "plasma frequency and Fermi velocity", "method": {"name": "r²SCAN", "program": "The DFT code and BoltzTraP2 26.3.1", "known_error": "In our tests on 28 metals, its plasma frequencies missed the measured ones by 13% in the median and were mostly too high, most of all in the magnets Fe and FeSn, at 1.7 and 2.6 times the measured."}, "notes": ["BoltzTraP2 interpolated the bands from 654 irreducible k-points. The sums over the Fermi surface are at 300 K, without spin–orbit coupling. The plasma frequency is Drude's, unscreened. All electrons are taken to have one mean free path λ, which isn't calculated. Correlations that make electrons heavier are left out."], "values": {"plasma_frequency_eV": 3.82, "rms_fermi_velocity_1e5_m_per_s": 5.63, "resistivity_times_mean_free_path_1e-16_ohm_m2": 20.6, "lowest_plasma_frequency_eV": 3.24, "highest_plasma_frequency_eV": 4.08, "resistivity_times_mean_free_path_along_best_axis_1e-16_ohm_m2": 17.4, "resistivity_times_mean_free_path_along_worst_axis_1e-16_ohm_m2": 33.1}, "structure": {"cell": {"a": 4.219, "c": 11.195}, "sites": [["Ca", "2g", 0, 0.5, 0.2404], ["Pt", "1a", 0, 0, 0], ["Pt", "1b", 0.5, 0.5, 0], ["Pt", "2g", 0, 0.5, 0.6587], ["Ga", "1c", 0.5, 0.5, 0.5], ["Ga", "2g", 0, 0.5, 0.8749], ["Bi", "1d", 0, 0, 0.5]], "relaxed_in": "r²SCAN", "starting_structure": "a calculated one from the Alexandria database"}, "ground_state": {"method": "r²SCAN", "program": "dft", "energy_above_hull_meV_per_atom": 90, "magnetic_order": "none"}, "notes_on_the_results": {"notes": ["The plasma frequency is 4.08 eV in the ab plane and 3.24 along c, with a root mean square of 3.82. On their own k-mesh, these sums have 0.35 states per eV and atom at the Fermi level.", "The resistivity times λ is 17.4 × 10⁻¹⁶ Ω m² in the ab plane and 33.1 along c, with a harmonic mean of 20.6."]}, "run_times": {"this_property": ["r²SCAN single point with band energies (10 atoms, 256 k-points, bands at 50 k-points): 41 s on 4 vCPUs (Intel Xeon).", "r²SCAN single point with band energies, 6 runs (10 atoms, 256 k-points): from 11 s (bands at 270 k-points) to 70 s (bands at 654 k-points) on 16 vCPUs, summing to 3.0 min.", "BoltzTraP2, band interpolation and Boltzmann transport, 4 runs (10 atoms, 8 bands): from 5 s (50 irreducible k-points) to 9 s (654 irreducible k-points) on 4 vCPUs (AMD EPYC), summing to 28 s.", "Together these used 53 vCPU-minutes."]}}